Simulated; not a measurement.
{"series": "Knocking Ru, kicked with any ligands of its own, off bare Ru(0001), along the normal, after a modification (added Cl)", "what_changes": "the coverage, and with it the site", "about": "These values are gathered from the members' own records, and the series may have further members that aren't given here. A pair of members is compared in the methods that have both. The methods disagree on it if two put it in opposite orders, each by more than any stated margin, and it's otherwise too close to tell if one is within that margin. Signs are counted likewise. A percentage is null where the mean size is within the margin. Agreement between methods doesn't show that they're right.", "quantities": [{"quantity": "the least kick that takes it off, in eV", "methods_and_checks": ["Molecular dynamics in r²SCAN in VASP, on few k-points, with each threshold found to within 3%. Where surfaces are compared, each has one site, chosen for its few bonds to the host, and beside a foreign atom if any is. It needn't be the easiest site. A group's atoms all get the same velocity, and the threshold for a recoil of just one of them could be quite different. A sample was searched again in other functionals. Three thresholds in r²SCAN were checked against electron-beam damage. A threshold's largest part is the energy to free an atom, which was checked by 24 elements' cohesive energies, without zero-point or spin–orbit terms. In r²SCAN those are a mean of 0.36 eV (6%) off, and the differences between elements 0.51 eV (25%), of which 94% have the right sign. The three thresholds meet the marks that were set beforehand, but those differences miss theirs, of 20%, so a comparison between elemental solids is rough."], "members": [{"member": "none: Ru from atom 48, with 9 bonds to Ru", "r²SCAN": 8.29, "PBEsol": 9.81, "RPBE": 7.82}, {"member": "6 in the cell, or 7.9 per nm²: Ru from atom 36, with 12 bonds to Cl and Ru", "note": "The search was stopped unfinished, for want of computing time. A kick of 10.25 eV took the Ru off, as RuCl. The threshold may be much lower. It probably has to squeeze past another atom."}, {"member": "9 in the cell, or 11.9 per nm²: RuCl from atom 33, with 9 bonds to Ru", "note": "RuCl₂ leaves.", "r²SCAN": 6.51}, {"member": "12 in the cell, or 15.9 per nm²: RuCl₃ from atom 52, with 3 bonds to Cl", "note": "RuCl₄ leaves. Its own record lists doubts.", "r²SCAN": 1.89}]}, {"quantity": "the frozen removal energy, in eV", "methods_and_checks": ["In VASP, on few k-points. The energy to take the kicked atoms far away with every atom frozen, theirs and the slab's, as single points on the r²SCAN structure. The slab and the free atoms are each neutral, and each the lowest that a few starting spins led to. The other methods start from r²SCAN's electronic states, and only rVV10 has long-range dispersion. Nothing relaxes, so it's more than a desorption energy. It can't be measured."], "members": [{"member": "none: Ru from atom 48, with 9 bonds to Ru", "r²SCAN": 8.07, "r²SCAN+rVV10": 8.48, "PBEsol": 9.72, "RPBE": 7.48}, {"member": "6 in the cell, or 7.9 per nm²: Ru from atom 36, with 12 bonds to Cl and Ru", "r²SCAN": 7.57, "r²SCAN+rVV10": 8.04, "PBEsol": 9.37, "RPBE": 6.9}, {"member": "9 in the cell, or 11.9 per nm²: RuCl from atom 33, with 9 bonds to Ru", "r²SCAN": 6.49, "r²SCAN+rVV10": 7.19, "PBEsol": 8.15, "RPBE": 5.38}, {"member": "12 in the cell, or 15.9 per nm²: RuCl₃ from atom 52, with 3 bonds to Cl", "note": "Its own record lists doubts.", "r²SCAN": 2.54, "r²SCAN+rVV10": 3.05, "PBEsol": 2.91, "RPBE": 1.47}], "agreement": {"margin": 0.1, "all methods": {"on_each_member's_sign": {"agree": 4, "disagree": 0}, "on_each_pair's_order": {"agree": 6, "disagree": 0}}, "r²SCAN+rVV10 against r²SCAN": {"on_each_member's_sign": {"agree": 4, "disagree": 0}, "on_each_pair's_order": {"agree": 6, "disagree": 0}, "mean_difference": 0.522, "mean_absolute_difference_as_percent_of_the_mean_size": 8.5, "mean_absolute_difference_in_changes_between_members_as_percent_of_their_mean_size": 5.1}, "PBEsol against r²SCAN": {"on_each_member's_sign": {"agree": 4, "disagree": 0}, "on_each_pair's_order": {"agree": 6, "disagree": 0}, "mean_difference": 1.37, "mean_absolute_difference_as_percent_of_the_mean_size": 22.2, "mean_absolute_difference_in_changes_between_members_as_percent_of_their_mean_size": 24.3}, "RPBE against r²SCAN": {"on_each_member's_sign": {"agree": 4, "disagree": 0}, "on_each_pair's_order": {"agree": 6, "disagree": 0}, "mean_difference": -0.86, "mean_absolute_difference_as_percent_of_the_mean_size": 13.9, "mean_absolute_difference_in_changes_between_members_as_percent_of_their_mean_size": 11.1}}}]}